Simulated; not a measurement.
{"formula": "K3SiF7", "space_group": "P4/mbm", "property": "spin–orbit splittings at the band edges", "method": {"name": "r²SCAN with spin–orbit coupling", "program": "dft", "known_error": "In our tests on 11 semiconductors with no atom heavier than tellurium, r²SCAN's split-off energies were typically 5% under the measured ones (in Carrier and Wei, arXiv:cond-mat/0403409), while its gaps are usually too narrow, and its spin splittings have had only one test against measurement (Sakano et al., arXiv:1205.3005)."}, "notes": ["The bands, and so the gap, were made self-consistent with spin–orbit coupling, with no atom moved.", "The crystal has an inversion, which with time reversal keeps every level twofold, so no band's spins are split.", "The remaining notes are on the crystal's structure and ground state.", "The gap of a halide in r²SCAN is typically 25 to 35% too narrow, by our tests."], "values": {"r²SCAN_gap_without_the_coupling_eV": 7.16, "r²SCAN_gap_with_the_coupling_eV": 7.14, "valence_top_at": "Γ", "conduction_bottom_at": "Γ", "valence_spin_splitting_meV": 0, "valence_spin_splitting_coefficient_α_eV_Å": 0, "conduction_spin_splitting_meV": 0, "conduction_spin_splitting_coefficient_α_eV_Å": 0}, "structure": {"cell": {"a": 7.623, "c": 5.521}, "sites": [["K", "2a", 0, 0, 0], ["K", "4h", 0.1919, 0.6919, 0.5], ["Si", "2d", 0, 0.5, 0], ["F", "2b", 0, 0, 0.5], ["F", "4g", 0.1567, 0.6567, 0], ["F", "8k", 0.3899, 0.8899, 0.2191]], "relaxed_in": "r²SCAN", "starting_structure": "a calculated one from the Materials Project"}, "ground_state": {"method": "r²SCAN", "program": "dft", "energy_above_hull_meV_per_atom": 0, "magnetic_order": "none"}, "notes_on_the_results": {"notes": ["Without the coupling, neither edge is a threefold level that lies clear of the other bands, so no split-off energy is given."]}, "run_times": {"this_property": ["r²SCAN+SOC single point with band energies (22 atoms, 36 k-points, with a search for the band edges over many further k-points): 23 s on 16 vCPUs (Intel Xeon)."]}}